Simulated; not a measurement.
{"formula": "Tl2TeI2Br4", "space_group": "I4/m", "property": "spin–orbit splittings at the band edges", "method": {"name": "r²SCAN with spin–orbit coupling", "program": "dft", "known_error": "In our tests on 11 semiconductors with no atom heavier than tellurium, r²SCAN's split-off energies were typically 5% under the measured ones (in Carrier and Wei, arXiv:cond-mat/0403409), while its gaps are usually too narrow, and its spin splittings have had only one test against measurement (Sakano et al., arXiv:1205.3005)."}, "notes": ["The bands, and so the gap, were made self-consistent with spin–orbit coupling, with no atom moved.", "The crystal has an inversion, which with time reversal keeps every level twofold, so no band's spins are split.", "Coordinates of k are in the reciprocal axes of the conventional cell.", "The remaining notes are on the crystal's structure and ground state.", "Without spin–orbit coupling, the gap in r²SCAN+rVV10 of a halide of Tl or Pb is typically about 10% too narrow."], "values": {"r²SCAN_gap_without_the_coupling_eV": 1.93, "r²SCAN_gap_with_the_coupling_eV": 1.84, "valence_top_at": "near k = (0, 0, 0.83)", "conduction_bottom_at": "zone-boundary point k = (0.5, 0, 0.5)", "valence_spin_splitting_meV": 0, "valence_spin_splitting_coefficient_α_eV_Å": 0, "conduction_spin_splitting_meV": 0, "conduction_spin_splitting_coefficient_α_eV_Å": 0}, "structure": {"cell": {"a": 7.349, "c": 11.533}, "sites": [["Tl", "4d", 0, 0.5, 0.25], ["Te", "2a", 0, 0, 0], ["I", "4e", 0, 0, 0.2553], ["Br", "8h", 0.1905, 0.3158, 0]], "relaxed_in": "r²SCAN+rVV10", "starting_structure": "a calculated one, made by putting other elements into a structure from the Materials Project or the Crystallography Open Database and relaxing it with the learned potential PET-OMat"}, "ground_state": {"method": "r²SCAN+rVV10", "program": "dft", "energy_above_hull_meV_per_atom": 5, "magnetic_order": "none"}, "notes_on_the_results": {"notes": ["Without the coupling, neither edge is a threefold level that lies clear of the other bands, so no split-off energy is given."]}, "run_times": {"this_property": ["r²SCAN single point, 2 runs (9 atoms): 3 s (3×3×3 k-mesh) and 6 s (5×5×5 k-mesh) on 4 vCPUs (AMD EPYC).", "r²SCAN single point with band energies, 2 runs (9 atoms, 3×3×3 k-mesh): 6 s (bands at 29 k-points) and 9 s (bands at 55 k-points) on 4 vCPUs (AMD EPYC).", "r²SCAN+SOC single point with band energies (9 atoms, 3×3×3 k-mesh, with a search for the band edges over many further k-points): 9 s on 16 vCPUs (Intel Xeon).", "Together these used 4.0 vCPU-minutes."]}}